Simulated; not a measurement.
{"formula": "MgPd2", "space_group": "Pnma", "property": "optical response and colour of a metal", "method": {"name": "r²SCAN", "program": "dft", "known_error": "In our tests on 21 metals, its reflectance near 633 nm missed the measured one by 4 percentage points in the median, but by 19 to 28 in copper, TiN and AuAl₂, and in an earlier test by 38 in VN."}, "notes": ["The spectrum is that of independent particles, without local fields or spin–orbit coupling. The free electrons' damping isn't calculated, but taken as 0.1 eV. The transitions between bands are smeared by 0.1 eV, and their lifetimes, which would smooth peaks and dips, are left out.", "A reflectance is a flat surface's at normal incidence, and the colour is that of its mirror reflection in daylight. They and ε are means over polarisations. The film is free-standing and has that mean ε, and the sunlight is AM1.5G. The sphere is far smaller than the wavelength, and a value for a range is a mean over photon energy.", "The lowest plasmon is taken as the first energy at which ε₁ rises through zero with an ε₂ under 2, or under 5 if that zero is sharp."], "values": {"unscreened_plasma_energy_of_free_electrons_eV": 4.68, "least_unscreened_plasma_energy_over_polarisations_eV": 3.74, "polarisation_of_plasmon_and_onset": "along c", "lowest_plasmon_eV": null, "interband_onset_eV": null, "reflectance_percent": {"450 nm": 55, "550 nm": 61, "633 nm": 64, "650 nm": 64}, "permittivity_at_633_nm": {"ε1": -9.2, "ε2": 18}, "interband_ε2": {"0.5 eV": 47, "0.75 eV": 35, "1 eV": 38, "1.25 eV": 36, "1.5 eV": 28, "2 eV": 17, "3 eV": 9.1, "5 eV": 5.0}, "plasmonic_quality_−ε1/ε2_at_633_nm": 0.52, "colour_CIELAB": {"L*": 82, "a*": 0, "b*": 5, "C*": 5}, "sunlight_absorbed_by_an_opaque_piece_percent": 35, "daylight_through_a_10_nm_film_percent": 28, "width_of_hyperbolic_range_eV": 0.0, "absorption_of_a_small_sphere_in_water_um2_per_um3": {"400 to 700 nm": 21, "700 to 1350 nm": 4.5}, "mean_interband_ε2_from_800_to_2500_nm": 36}, "structure": {"cell": {"a": 5.47, "b": 4.145, "c": 8.09}, "sites": [["Mg", "4c", 0.1663, 0.25, 0.0978], ["Pd", "4c", 0.0695, 0.25, 0.7642], ["Pd", "4c", 0.157, 0.25, 0.4272]], "relaxed_in": "r²SCAN", "starting_structure": "a calculated one from the Materials Project"}, "ground_state": {"method": "r²SCAN", "program": "dft", "energy_above_hull_meV_per_atom": 0, "magnetic_order": "none"}, "notes_on_the_results": {"notes": ["The free electrons' plasma energy is 4.68 eV (5.1 along a, 3.7 along b and 5.1 along c). The plasmon is given for light polarised along c, where the crystal conducts best. That polarisation's ε₁ first rises through zero at 6.88 eV, but with an ε₂ of 2.3 that is too damped to count as a plasmon. With such a loss a zero counts only if its width is under a fifth of its energy, and this one's width is more than that energy. That polarisation has no plasmon up to 24 eV.", "For light polarised along c, the ε₂ of the transitions between bands is already over 1 at 0.3 eV, the lowest energy that is looked at, so no onset is given.", "At 633 nm, depending on the polarisation, it reflects 62% along a, 67% along b and 62% along c, a contrast of 5 points.", "The absorption of a small sphere of it in water has no strong, clear peak between 0.5 and 5 eV, but rises to 93 μm² per μm³ by 5 eV. The sphere's plasmon needs ε₁ near −3.5 and a small ε₂.", "From 0.65 eV to 1.22 eV, ε₁ is negative for one polarisation and positive for another, and that is the widest of several such stretches. But to count as hyperbolic it has to be larger in size than ε₂ in both, and no such range is 0.05 eV wide. Within that stretch it comes nearest at 0.86 eV, where ε is −14 + 38i along a, 14 + 44i along b and −29 + 35i along c."]}, "run_times": {"this_property": ["r²SCAN single point with independent-particle optics (12 atoms, 320 k-points, 96 empty bands): 81 min on 4 vCPUs (AMD EPYC)."]}}